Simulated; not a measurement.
{"film": "Cu", "face": "Cu(111)", "precursor": "Cu(P(CH3)3)Cp", "co_reactants": ["(CH3)3CNH2"], "abbreviations": {"CpH": "cyclopentadiene, C5H6", "Cp": "cyclopentadienyl, C5H5"}, "about": "A calculated cycle of thermal atomic layer deposition (ALD), in growth on one face of the film itself, so it says nothing of nucleation on another material. Its values are calculated, and use a measurement only where they say so. The precursor and the process may never have been tried, and volatility wasn't calculated. * marks an adsorbed species, (g) a gas and (s) a solid. Formulas show which atoms are joined, and no multiple bonds.", "caveat": "In rev-vdW-DF2's tests of this slab with Cl, CO and an adatom, a finer k-mesh than the energies' moved an energy of adsorption by up to 0.02 eV (1.4%), a wider cell (where the site was the same) by 0.03 eV (2.2%), and more held layers by 0.04 eV (3.0%), where the percentages are of those energies' mean size.", "series": ["Thermal ALD on Cu(111) with (CH3)3CNH2, in which the metal's precursor changes", "Thermal ALD on Cu(111) from Cu(P(CH3)3)Cp, in which the co-reactant changes", "Thermal ALD from Cu(P(CH3)3)Cp and (CH3)3CNH2, in which the film or its face changes"], "conditions": "Cu(P(CH3)3)Cp at 10 Pa for 2 s, then (CH3)3CNH2 at 100 Pa for 10 s, each followed by 5 s in vacuum.", "method": {"slab": "The slab was cut from the crystal at rev-vdW-DF2's lattice (a = 3.608 Å), and is 6.2 Å thick, with its lowest 50% of atoms held.", "dft": "Plane-wave PAW DFT in our DFT code. Each adsorbed fragment and each step was calculated alone on a slab about 11 to 14 Å wide. Learned potentials proposed poses and paths, and rev-vdW-DF2 gave the structures and the adsorbates' harmonic vibrations. r²SCAN+rVV10, optB88-vdW and RPBE are single points on those. optB88-vdW is close kin to rev-vdW-DF2, so their agreement shows little. RPBE has no dispersion, and can leave a molecule unbound on those structures, which acts as a false barrier to its landing, so its kinetics means little for bulky precursors.", "network": "The steps were listed by rule: the loss of each ligand, the scissions of small fragments, chosen transfers of H and of ligands, and the ways to volatile products. A step outside that list may be faster. A metal complex or silane that any of our cycles doses is taken only in the pose in which it lands, even where a step makes it on the face. Some have a form that is lower by 0.2 to about 2 eV, so such a step can be far too slow. A larger ligand breaks down only by the one or two routes that a rough search with the learned potential PET-MAD found easiest, and takes H in one order. That choice matters: for one Ru precursor, adding other cycles' carbon fragments cut the growth 7 to 600 times, and the precursor's own deposition thousands of times.", "rates": "Harmonic transition-state theory, on the adsorbates' own modes less a saddle's lowest, with those under 50 cm⁻¹ raised to that, and ideal gases with their full entropy. There's no tunnelling, and equivalent paths count once. Diffusion and a molecule's landing in its adsorbed state are assumed to have no barrier. An atom joins or leaves a solid, with no barrier, as a bare adatom. On a flat face a lone one usually lies well above the solid, so the last ligand may leave more easily at a real step or island. A metal atom can also do so with one of the face's O, as at a kink, and in a further run with one halogen. Either can give etching, which may or may not be real. Where DFT's layers of a compound film's own elements, or of Al or Zn, gather into islands, atoms also pass straight between those and the solids, which can speed etching as well as growth, though a step's values are a lone adatom's. Other atoms first have to leave theirs.", "simulation": "Our own mean-field rate equations, with 15 sites a nm² and nothing fitted to measurements, ran from the clean face for up to 100 cycles. Residues can go on building up for thousands, so even a growth that isn't marked as still changing may later fall, or stop. By-products never return, one with a metal, Si or B but no C or H leaves no faster than its vapour pressure in that functional allows (where it isn't also a reactant, and the calculated solids and 100 Pa of O2 can make it up; RPBE's is often many powers of ten above the others', and can give false etching), and the face keeps its structure. In a cycle, residues stay on top and block the face, and a solid that their chemical potentials favour is only noted. The precursor was also run by itself, on the steps that all its cycles on this face share, and once more with its metal's carbides, nitrides, oxides and phosphides free to grow and one atomic layer of the film within reach. Any carbon of its own can also become graphite, with no barrier, in a third such run, and in no other. In those three its own O, and its N except on a nitride, are crowded as its other fragments are. No other solid has a surface of its own, so the model can miss the growth of an oxide that ends a real window. The cycles ended sooner only where they repeated exactly, or were very slow to integrate. Any others are marked as still changing if their deposit varied by over 5% plus 0.005 atoms a nm² in the last 30, unless they swing. A swing's mean can depend on the time steps. Bare foreign adatoms that are under 1e-20 a site name no solid, unless the face also holds islands of them, or bare carbon chains.", "crowding": "A fragment's binding weakens as in DFT's layers of it, or of one with the same two or more atoms other than H, and steeply beyond the densest, which a small cell can make too sharp for a large ligand. Any other, and NH3, is raised by the layer's spreading pressure times its van der Waals footprint, and if it's volatile by at most its binding. Any attraction in DFT's layers is left out, unless single atoms gather into islands. A gas with a calculated vapour pressure counts as volatile above 1e-4 Pa, a sharp switch that can itself start or stop the growth. Only this cycle's own layers lend their curves, so another cycle on this face may crowd the same fragment differently. A molecule that may lie on top of the layer takes almost no room, so one that evaporates slowly can pile up past a layer. A metal complex's saddle is raised as its reactants are, and any other by the mean of its two sides. There are no hydrogen bonds between unlike species, so NH3 and H2O are hindered too much. In 5678 of our rev-vdW-DF2 calculations of a fragment or a saddle in a layer of another, made after this rule was chosen, the mean rise was 0.52 eV, and 0.80 eV by this rule, whose mean error was 0.50 eV (77% of the rises' mean size). 40% of those layers were of O, CO, Cl or F, and 75% on pure metals. A full layer can jam, since a step's products need their whole size in it, which can give a false lack of growth. Growth can be very sensitive to those sizes: making one residue 7% smaller cut one cycle's a hundredfold, and giving fragments that differ only in H their own sizes, in place of one, moved some onsets by over 200 K, in several functionals alike. The model also assumes that H crowds only H, that bare metal atoms crowd only each other, that a co-reactant's own O, N, halogen, Si, B, Al or Zn species crowd only each other (but for O beside a halide or oxide precursor), and that all the rest crowd each other. In DFT's layers those groups do crowd each other. The assumption stands in for a real layer's defects and for reactions on top of it, so the groups' amounts can add up to more than a real face holds. One further run has a single group. Where a layer was calculated in two cells, and its lone fragment binds more strongly in the wider one than in the narrower, that gain is left out, as is any smaller repulsion."}, "checks_against_measurements": ["This model missed our pass mark against published processes (70% of each outcome right, and temperatures within 50 K, better than guessing their median and 75% in order). So did an earlier version, whose cases guided its changes. It ran at its own doses, on flat faces, and is fitted to no case, but wasn't built blind to any. Growth counted, self-limited or not, at any temperature that the paper tried, unless one foreign solid stayed favoured. The figures are rev-vdW-DF2's. Its new cases are too few for a pass. Of 6 processes that grew the metal, it grew it in 3, but all of those are just old cases with one more dose. In 6 that grew an oxide or a nitride, it grew no metal, but nothing else either. For 7 precursors, its temperatures of decomposition were a mean 219 K from the published ones (42% of the absolute temperature; +162 K with its sign), or 120 K (23%; +40 K) if their carbon can become graphite, against 85 K for guessing their median. Many of the published ones are only upper bounds, and one is disputed. On the old cases, which are no test of the changes, it grew the metal in 19 of the 24 that did (RPBE in 4, and rev-vdW-DF2 in 2 if every adsorbate crowds every other), and wrongly in 3 of the 11 that didn't. It was off by 78 K (16%; +58 K) in 18 lowest reported temperatures of growth, against 47 K for guessing, and by 267 K (50%; +255 K) in 8 of decomposition, or 126 K (24%; +37 K) with graphite, against 86 K. Temperatures outside 50 to 650 °C count as those ends, and without graphite 9 of the 15 precursors didn't decompose below 650 °C. Most of the processes that grew the metal burn the ligands of Ru, Rh or Ir, and none confirms the model's growth from a chloride, or of a silicide or an aluminide.", "The model also missed our pass mark on published processes for Co, Cu, Ni, Pt, W and four nitrides, with no silicide or aluminide among them. They were listed beforehand, but the model was then changed after runs on closely related cycles, and a few weren't calculated. In rev-vdW-DF2 it grew the metal in 13 of 15 that did (7 if every adsorbate crowds every other, and 4 in RPBE), though two of those were only a Cu precursor's own decomposition. The count stayed at 13 until more of nitrogen's steps were added, which made it 14, but that came after these results had been seen, so the gain is no test. It grew the metal in just 2 of 12 more that had been set aside as poorer tests. It grew a conducting nitride in 2 of 10 that did, and only from 450 °C. Of 28 that gave an oxide, another nitride or nothing, it wrongly grew the conductor in 11 (4 with that crowding), and nothing in 14. With O₂ or O₃ as the only co-reactant, all 12 processes of Co, Cu, Ni and W really gave oxides, but it gave the metal in 7. It was off by a mean 122 K (23% of the absolute temperature; +89 K with its sign) in 11 lowest reported temperatures of growth, most of all on the nitrides, against 79 K for guessing their median. In 11 temperatures of decomposition, many only bounds and none on Cu or Ni, it was off by 264 K (51%; +264 K), or 135 K (26%; +84 K) with graphite, against 66 K. Those figures count as 650 °C the 2 that didn't grow below that, and the 7 that didn't decompose (1 with graphite).", "Against the tabulated enthalpies of 26 whole reactions of 12 precursors (halides, carbonyls and RuO₄), for each molecule of precursor, the mean absolute error was 1.57 eV (47% of the mean size) in rev-vdW-DF2, 1.59 (47%) in r²SCAN+rVV10, 1.94 (57%) in optB88-vdW and 1.76 (52%) in RPBE. Every one was too far uphill in every method, so the methods' spread doesn't show this error. VASP repeated three of them in all but RPBE, and was a further 0.05 to 0.36 eV uphill (2% to 13% of the error). In rev-vdW-DF2, 93 differences between them of over 0.3 eV (5.1 on average) were 15% off, and 95% had the right sign. So rev-vdW-DF2 missed our pass mark (0.5 eV and 15%). For 3 that burn two precursors' ligands, the mean absolute error was 5.53 eV (8.9% of the mean size) in rev-vdW-DF2, 4.46 (7.1%) in r²SCAN+rVV10, 5.67 (9.1%) in optB88-vdW and 4.88 (7.8%) in RPBE. So rev-vdW-DF2 missed our pass mark (the same).", "Against 15 barriers of small molecules on Ru, Rh, Ir and NiAl, derived from measurements (three are those of functionals that match molecular beams, one of them RPBE), the mean absolute error was 0.41 eV (46% of the mean size) in rev-vdW-DF2, 0.50 (55%) in r²SCAN+rVV10, 0.35 (39%) in optB88-vdW and 0.16 (18%) in RPBE. On average rev-vdW-DF2 put the 7 from the gas 0.56 eV (77%) too low, the 5 splittings on the surface 0.29 eV (31%) too low and the 3 recombinations 0.28 eV (22%) too high. In rev-vdW-DF2, 29 differences between them of over 0.2 eV (0.87 on average) were 58% off, and 86% had the right sign. So rev-vdW-DF2 missed our pass mark (0.2 eV and 25%, with differences under 50% off and 85% right in sign). RPBE met it. Trends between faces are barely tested. No measured case had a halogen, a precursor or a large ligand, or was on Mo or a silicide.", "Against 9 binding energies of H, O and small molecules on Ru, Rh and Ir, derived from measurements, the mean absolute error was 0.33 eV (29% of the mean size) in rev-vdW-DF2, 0.49 (43%) in r²SCAN+rVV10, 0.33 (29%) in optB88-vdW and 0.29 (25%) in RPBE. In rev-vdW-DF2, all of them were too strong. RPBE's error is mostly that of NH₃ and two alkanes, which it binds too weakly or not at all. In rev-vdW-DF2, 7 differences between them of over 0.2 eV (0.61 on average) were 25% off, and 100% had the right sign. So rev-vdW-DF2 missed our pass mark (0.2 eV and 25%, with differences under 50% off and 85% right in sign). Trends between faces are barely tested. No measured case had a halogen, a precursor or a large ligand, or was on Mo or a compound."], "this_network": {"fragments": 82, "steps": {"with a saddle": 125, "with no saddle on their lowest proposed path": 1, "with an estimated top": 3}, "layers": 15}, "how_steps_are_given": "Each functional's list is the reaction energy and the barrier (electronic, in eV), and log10 of the rate constant per second at 200, 300 and 400 °C. All are for the bare face, and count from reactants that lie apart, so crowding changes them. A rate is the constant times each reactant's coverage, and a landing's is for one site at its dose's pressure. The bonds and the prefactor are rev-vdW-DF2's, and the prefactor goes with the electronic barrier at 300 °C. The lists of fastest steps rank only scissions, chosen transfers and desorption, and not additions or most other reverse steps, which may be faster.", "cycle": {"simulation": "rev-vdW-DF2's at 400 °C", "outcome": "no growth of Cu, with solid C favoured", "route": "A closed route for one unit of film, which doesn't run at any useful rate. It's pieced together from the commonest steps in any of that simulation's cycles, with a preference for taking up a co-reactant and for ordinary by-products.", "net": {"reaction": "Cu(P(CH3)3)Cp(g) + 1/6 (CH3)3CNH2(g) → Cu(s) + CpH(g) + P(CH3)3(g) + 1/6 CH3CCH(g) + 1/6 HCN(g)", "agreement": "The functionals agree on the sign at 300 °C, where they differ by up to 0.24 eV, or 48% of its mean size.", "by_other_methods": {"about": "Enthalpy at 298 K, partly from measurement. The gases and the solid's free atoms are in each method, in Gaussians, with rev-vdW-DF2's vibrations. The atoms condense by their elements' measured enthalpies of sublimation (CRC Handbook, 2000), and a compound forms from its elements in rev-vdW-DF2. It has no spin–orbit coupling, whose lowering of a heavy atom would put deposition further downhill. No rate or simulation uses it. Against the tabulated enthalpies of 12 reductions of gaseous halides and oxides by H₂, the mean absolute error was 0.46 eV (20% of the mean size) in ωB97M-V, 0.55 (23%) in ωB97M(2) and 0.35 (15%) in CCSD(T). So ωB97M-V missed our pass mark (0.5 eV and 15%). On the 26 reactions by which the slabs' methods were checked, the mean absolute error was 0.72 eV (21% of the mean size) in ωB97M-V, 0.85 (25%) in ωB97M(2) and 0.32 (9.4%) in CCSD(T). On the 3 that burn ligands, the mean absolute error was 1.68 eV (2.7% of the mean size) in ωB97M-V, 1.68 (2.7%) in ωB97M(2) and 0.32 (2.1%) in CCSD(T) (on the 1 that gave a value). No scored case had Rh or Ir.", "enthalpy_at_25_°C_eV": {"CCSD(T)": 1.02, "ωB97M-V": 0.56, "ωB97M(2)": 1.07}}}, "doses": [{"dose": "Cu(P(CH3)3)Cp", "sum": "Cu(P(CH3)3)Cp(g) → Cu(s) + 2/3 CpH(g) + P(CH3)3(g) + 1/3 CHCCHCHC*", "steps": [{"step": "Cu(P(CH3)3)Cp(g) → Cu(P(CH3)3)(Cp)*", "rev-vdW-DF2": [-1.71, 0.0, 3.8, 3.7, 3.7], "r²SCAN+rVV10": [-2.17, 0.0, 3.8, 3.7, 3.7], "optB88-vdW": [-1.86, 0.0, 3.8, 3.7, 3.7], "RPBE": [0.12, 0.12, -2.1, -1.7, -1.4]}, {"step": "Cu(P(CH3)3)(Cp)* → Cu(Cp)* + P(CH3)3*", "rev-vdW-DF2": [-0.28, 0.41, 7.3, 8.1, 8.7], "r²SCAN+rVV10": [-0.3, 0.43, 7.0, 7.9, 8.4], "optB88-vdW": [-0.25, 0.4, 7.4, 8.2, 8.7], "RPBE": [-0.58, 0.52, 6.2, 7.1, 7.8], "bonds_at_the_saddle": "Cu–P 2.50 Å", "log10_prefactor": 11.7}, {"step": "Cu(Cp)* → Cu* + (Cp)*", "rev-vdW-DF2": [0.18, 0.52, 7.4, 8.2, 8.9], "r²SCAN+rVV10": [0.16, 0.5, 7.6, 8.4, 9.0], "optB88-vdW": [0.21, 0.52, 7.3, 8.2, 8.8], "RPBE": [0.76, 1.09, 1.2, 3.2, 4.6], "bonds_at_the_saddle": "Cu–C 2.59 Å", "log10_prefactor": 12.8}, {"step": "(Cp)* → cyclo[CCHCHCHCH]* + H*", "times": "1/3", "rev-vdW-DF2": [1.16, 1.86, -5.2, -2.1, 0.2], "r²SCAN+rVV10": [1.08, 1.89, -5.5, -2.3, 0.0], "optB88-vdW": [1.2, 1.93, -5.9, -2.6, -0.3], "RPBE": [1.2, 1.89, -5.5, -2.3, 0.0], "bonds_at_the_saddle": "C–H 1.81 Å", "log10_prefactor": 14.3}, {"step": "cyclo[CCHCHCHCH]* → CHCHCHCCH*", "times": "1/3", "rev-vdW-DF2": [0.78, 1.76, -5.1, -1.9, 0.3], "r²SCAN+rVV10": [0.66, 1.69, -4.3, -1.3, 0.9], "optB88-vdW": [0.81, 1.83, -5.7, -2.4, -0.1], "RPBE": [0.74, 1.91, -6.6, -3.1, -0.7], "bonds_at_the_saddle": "C–C 2.17 Å", "log10_prefactor": 13.6}, {"step": "P(CH3)3* → P(CH3)3(g)", "rev-vdW-DF2": [1.46, 1.46, 1.7, 4.2, 6.0], "r²SCAN+rVV10": [1.77, 1.77, -1.5, 1.5, 3.7], "optB88-vdW": [1.51, 1.51, 1.2, 3.8, 5.6], "RPBE": [0.48, 0.48, 12.2, 12.8, 13.1], "log10_prefactor": 17.1}, {"step": "CHCHCHCCH* → CHCCHCHC* + H*", "times": "1/3", "rev-vdW-DF2": [0.46, 1.09, 2.7, 4.5, 5.8], "r²SCAN+rVV10": [0.4, 1.09, 2.8, 4.6, 5.8], "optB88-vdW": [0.51, 1.16, 2.0, 3.9, 5.3], "RPBE": [0.52, 1.18, 1.8, 3.8, 5.1], "bonds_at_the_saddle": "C–H 1.86 Å", "log10_prefactor": 14.1}, {"step": "(Cp)* + H* → CpH*", "times": "2/3", "rev-vdW-DF2": [0.39, 1.02, 2.5, 4.4, 5.7], "r²SCAN+rVV10": [0.57, 1.14, 1.2, 3.3, 4.8], "optB88-vdW": [0.33, 1.05, 2.2, 4.1, 5.5], "RPBE": [0.25, 1.02, 2.5, 4.4, 5.7], "bonds_at_the_saddle": "C–H 1.50 Å", "log10_prefactor": 13.3}, {"step": "CpH* → CpH(g)", "times": "2/3", "rev-vdW-DF2": [0.61, 0.61, 10.7, 11.7, 12.4], "r²SCAN+rVV10": [0.98, 0.98, 6.8, 8.4, 9.6], "optB88-vdW": [0.6, 0.6, 10.9, 11.8, 12.5], "RPBE": [-0.63, 0.0, 13.0, 13.1, 13.1], "log10_prefactor": 17.1}, {"step": "Cu* → Cu(s)"}]}, {"dose": "(CH3)3CNH2", "sum": "1/6 (CH3)3CNH2(g) + 1/3 CHCCHCHC* → 1/3 CpH(g) + 1/6 CH3CCH(g) + 1/6 HCN(g)", "steps": [{"step": "(CH3)3CNH2(g) → (CH3)3CNH2*", "times": "1/6", "rev-vdW-DF2": [-0.9, 0.0, 5.0, 4.9, 4.9], "r²SCAN+rVV10": [-1.12, 0.0, 5.0, 4.9, 4.9], "optB88-vdW": [-0.99, 0.0, 5.0, 4.9, 4.9], "RPBE": [0.03, 0.03, -0.1, 0.2, 0.5]}, {"step": "(CH3)3CNH2* → CH3C(CH2)(CH3)NH2* + H*", "times": "1/6", "rev-vdW-DF2": [0.83, 1.48, -1.8, 0.7, 2.4], "r²SCAN+rVV10": [0.67, 1.42, -1.1, 1.3, 2.9], "optB88-vdW": [0.89, 1.58, -2.8, -0.2, 1.7], "RPBE": [1.1, 1.77, -4.9, -1.9, 0.2], "bonds_at_the_saddle": "C–H 1.77 Å", "log10_prefactor": 13.7}, {"step": "CH3C(CH2)(CH3)NH2* → CH3C(CH)(CH3)NH2* + H*", "times": "1/6", "rev-vdW-DF2": [0.62, 1.15, 2.1, 4.0, 5.4], "r²SCAN+rVV10": [0.46, 1.08, 2.8, 4.6, 5.9], "optB88-vdW": [0.71, 1.25, 1.1, 3.1, 4.6], "RPBE": [0.77, 1.31, 0.4, 2.6, 4.1], "bonds_at_the_saddle": "C–H 1.83 Å", "log10_prefactor": 14.1}, {"step": "CH3C(CH)(CH3)NH2* → CH3C(CH)CH3* + NH2*", "times": "1/6", "rev-vdW-DF2": [0.18, 1.17, 2.1, 4.2, 5.6], "r²SCAN+rVV10": [0.05, 1.2, 1.8, 3.9, 5.4], "optB88-vdW": [0.15, 1.11, 2.8, 4.7, 6.1], "RPBE": [0.09, 1.15, 2.4, 4.4, 5.8], "bonds_at_the_saddle": "C–N 2.23 Å", "log10_prefactor": 14.5}, {"step": "CH3C(CH)CH3* → CH3C(CH)CH2* + H*", "times": "1/6", "rev-vdW-DF2": [0.36, 1.09, 2.4, 4.1, 5.4], "r²SCAN+rVV10": [0.13, 1.01, 3.1, 4.8, 5.9], "optB88-vdW": [0.47, 1.17, 1.4, 3.4, 4.7], "RPBE": [0.69, 1.36, -0.5, 1.7, 3.3], "bonds_at_the_saddle": "C–H 1.72 Å", "log10_prefactor": 13.7}, {"step": "CH3C(CH)CH2* → CH3CCH* + CH2*", "times": "1/6", "rev-vdW-DF2": [1.06, 1.51, -2.4, 0.4, 2.3], "r²SCAN+rVV10": [0.94, 1.52, -2.4, 0.3, 2.3], "optB88-vdW": [1.1, 1.53, -2.5, 0.2, 2.2], "RPBE": [1.09, 1.59, -3.1, -0.3, 1.7], "bonds_at_the_saddle": "C–C 2.28 Å", "log10_prefactor": 13.7}, {"step": "CH3CCH* → CH3CCH(g)", "times": "1/6", "rev-vdW-DF2": [1.36, 1.36, 2.8, 5.2, 6.9], "r²SCAN+rVV10": [1.79, 1.79, -1.7, 1.5, 3.7], "optB88-vdW": [1.25, 1.25, 4.0, 6.2, 7.7], "RPBE": [0.47, 0.47, 12.3, 13.1, 13.1], "log10_prefactor": 17.2}, {"step": "CH2* → CH* + H*", "times": "1/6", "rev-vdW-DF2": [0.42, 0.94, 3.5, 5.1, 6.2], "r²SCAN+rVV10": [0.36, 0.93, 3.6, 5.2, 6.3], "optB88-vdW": [0.44, 1.0, 2.9, 4.6, 5.8], "RPBE": [0.44, 1.01, 2.8, 4.5, 5.7], "bonds_at_the_saddle": "C–H 1.83 Å", "log10_prefactor": 13.4}, {"step": "NH2* → NH* + H*", "times": "1/6", "rev-vdW-DF2": [0.41, 1.43, -0.4, 2.0, 3.6], "r²SCAN+rVV10": [0.29, 1.42, -0.2, 2.1, 3.7], "optB88-vdW": [0.45, 1.49, -1.1, 1.4, 3.1], "RPBE": [0.52, 1.57, -1.9, 0.7, 2.6], "bonds_at_the_saddle": "N–H 1.62 Å", "log10_prefactor": 14.5}, {"step": "NH* → H* + N*", "times": "1/6", "rev-vdW-DF2": [1.24, 2.1, -7.5, -3.9, -1.3], "r²SCAN+rVV10": [1.18, 2.16, -8.1, -4.4, -1.7], "optB88-vdW": [1.27, 2.15, -8.1, -4.3, -1.7], "RPBE": [1.27, 2.13, -7.8, -4.1, -1.5], "bonds_at_the_saddle": "N–H 1.69 Å", "log10_prefactor": 14.6}, {"step": "CHCCHCHC* + H* → CHCHCHCCH*", "times": "1/3", "rev-vdW-DF2": [-0.46, 0.63, 6.9, 8.1, 8.9], "r²SCAN+rVV10": [-0.4, 0.69, 6.3, 7.5, 8.4], "optB88-vdW": [-0.51, 0.65, 6.7, 7.9, 8.7], "RPBE": [-0.52, 0.66, 6.5, 7.8, 8.6], "bonds_at_the_saddle": "C–H 1.86 Å", "log10_prefactor": 13.6}, {"step": "CHCHCHCCH* → cyclo[CCHCHCHCH]*", "times": "1/3", "rev-vdW-DF2": [-0.78, 0.99, 2.2, 4.1, 5.4], "r²SCAN+rVV10": [-0.66, 1.03, 1.7, 3.7, 5.0], "optB88-vdW": [-0.81, 1.01, 2.0, 3.9, 5.2], "RPBE": [-0.74, 1.17, 0.3, 2.5, 4.0], "bonds_at_the_saddle": "C–C 2.17 Å", "log10_prefactor": 12.8}, {"step": "cyclo[CCHCHCHCH]* + H* → (Cp)*", "times": "1/3", "rev-vdW-DF2": [-1.16, 0.7, 6.1, 7.4, 8.4], "r²SCAN+rVV10": [-1.08, 0.81, 5.0, 6.5, 7.6], "optB88-vdW": [-1.2, 0.72, 5.9, 7.3, 8.2], "RPBE": [-1.2, 0.69, 6.2, 7.5, 8.4], "bonds_at_the_saddle": "C–H 1.81 Å", "log10_prefactor": 13.6}, {"step": "(Cp)* + H* → CpH*", "times": "1/3", "values": "as above"}, {"step": "CpH* → CpH(g)", "times": "1/3", "values": "as above"}, {"step": "CH* + N* → HCN*", "times": "1/6", "rev-vdW-DF2": [-1.71, 0.59, 6.8, 7.9, 8.7], "r²SCAN+rVV10": [-1.46, 0.68, 5.8, 7.1, 8.0], "optB88-vdW": [-1.82, 0.58, 6.8, 7.9, 8.7], "RPBE": [-2.03, 0.6, 6.7, 7.8, 8.6], "bonds_at_the_saddle": "C–N 2.20 Å", "log10_prefactor": 13.1}, {"step": "HCN* → HCN(g)", "times": "1/6", "rev-vdW-DF2": [0.36, 0.36, 11.5, 12.1, 12.4], "r²SCAN+rVV10": [0.53, 0.53, 9.8, 10.7, 11.2], "optB88-vdW": [0.37, 0.37, 11.5, 12.0, 12.4], "RPBE": [-0.1, 0.0, 13.0, 13.1, 13.1], "log10_prefactor": 15.3}]}]}, "competing_reactions": {"fastest_steps_of_each_reactant_and_ligand": {"Cu(P(CH3)3)(Cp)*": [{"step": "Cu(P(CH3)3)(Cp)* → Cu(P(CH3)3)* + (Cp)*", "note": "Its lowest proposed path had no saddle. Any further barrier is the height of a pose on that path over the lowest one.", "rev-vdW-DF2": [-0.26, 0.03, 11.6, 11.7, 11.7], "r²SCAN+rVV10": [-0.29, 0.0, 12.2, 12.2, 12.1], "optB88-vdW": [-0.21, 0.09, 11.0, 11.2, 11.3], "RPBE": [-0.36, 0.08, 11.2, 11.3, 11.4], "log10_prefactor": 12.0}, {"step": "Cu(P(CH3)3)(Cp)* → Cu(Cp)* + P(CH3)3*", "values": "as above"}, {"step": "Cu(P(CH3)3)(Cp)* + H* → Cu(P(CH3)3)* + CpH*", "note": "Its top isn't a converged saddle, but is held where a learned potential's was.", "rev-vdW-DF2": [0.13, 0.69, 6.2, 7.5, 8.4], "r²SCAN+rVV10": [0.29, 0.81, 4.9, 6.4, 7.5], "optB88-vdW": [0.13, 0.73, 5.8, 7.2, 8.1], "RPBE": [-0.1, 0.68, 6.4, 7.6, 8.5], "log10_prefactor": 13.6}, {"step": "Cu(P(CH3)3)(Cp)* → Cu(P(CH3)3)Cp(g)", "rev-vdW-DF2": [1.71, 1.71, -0.7, 2.4, 4.6], "r²SCAN+rVV10": [2.17, 2.17, -5.5, -1.6, 1.2], "optB88-vdW": [1.86, 1.86, -2.2, 1.1, 3.5], "RPBE": [-0.12, 0.0, 13.0, 13.1, 13.1], "log10_prefactor": 17.5}], "(CH3)3CNH2*": [{"step": "(CH3)3CNH2* → (CH3)3CNH2(g)", "rev-vdW-DF2": [0.9, 0.9, 8.1, 9.6, 10.6], "r²SCAN+rVV10": [1.12, 1.12, 5.8, 7.7, 9.0], "optB88-vdW": [0.99, 0.99, 7.2, 8.8, 10.0], "RPBE": [-0.03, 0.0, 13.0, 13.1, 13.1], "log10_prefactor": 17.6}, {"step": "(CH3)3CNH2* → CH3C(CH2)(CH3)NH2* + H*", "values": "as above"}], "P(CH3)3*": [{"step": "P(CH3)3* → P(CH3)3(g)", "values": "as above"}, {"step": "P(CH3)3* → P(CH3)2* + CH3*", "rev-vdW-DF2": [0.85, 1.66, -4.4, -1.4, 0.7], "r²SCAN+rVV10": [0.63, 1.66, -4.4, -1.4, 0.8], "optB88-vdW": [0.95, 1.71, -4.9, -1.8, 0.4], "RPBE": [1.01, 1.84, -6.2, -2.9, -0.5], "bonds_at_the_saddle": "C–P 2.58 Å", "log10_prefactor": 13.3}], "(Cp)*": [{"step": "(Cp)* → cyclo[CCHCHCHCH]* + H*", "values": "as above"}, {"step": "(Cp)* → CHCHCHCHCH*", "rev-vdW-DF2": [1.5, 1.93, -7.5, -4.0, -1.6], "r²SCAN+rVV10": [1.31, 1.86, -6.7, -3.4, -1.1], "optB88-vdW": [1.56, 2.01, -8.3, -4.7, -2.2], "RPBE": [1.61, 2.07, -9.0, -5.3, -2.7], "bonds_at_the_saddle": "C–C 2.40 Å", "log10_prefactor": 12.9}]}, "the_precursor_alone": {"about": "One dose and purge of the precursor on the clean face at 400 °C, in rev-vdW-DF2's simulation.", "gases_given_off_less_taken_up_per_nm2": {"Cu(P(CH3)3)Cp(g)": -4.4, "P(CH3)3(g)": 4.4, "CpH(g)": 1.5, "C2H2(g)": 0.018}, "left_on_each_nm2": {"(Cp)*": 1.7, "cyclo[CCHCHCHCH]*": 0.53, "Cu(cyclo[CCHCHCHCH])*": 0.43, "CHCCHCHC*": 0.19, "C2*": 0.088}, "one_of_its_routes": "Cu(P(CH3)3)Cp(g) → Cu(s) + P(CH3)3(g) + (Cp)*", "steps": [{"step": "Cu(P(CH3)3)Cp(g) → Cu(P(CH3)3)(Cp)*", "values": "as above"}, {"step": "Cu(P(CH3)3)(Cp)* → Cu(P(CH3)3)* + (Cp)*", "values": "as above"}, {"step": "Cu(P(CH3)3)* → Cu* + P(CH3)3*", "rev-vdW-DF2": [0.17, 0.7, 5.1, 6.4, 7.3], "r²SCAN+rVV10": [0.14, 0.63, 5.8, 6.9, 7.7], "optB88-vdW": [0.17, 0.71, 5.0, 6.3, 7.2], "RPBE": [0.54, 1.05, 1.4, 3.3, 4.6], "bonds_at_the_saddle": "Cu–P 2.43 Å", "log10_prefactor": 12.5}, {"step": "P(CH3)3* → P(CH3)3(g)", "values": "as above"}, {"step": "Cu* → Cu(s)", "values": "as above"}]}, "by_thermodynamics": {"about": "Each reactant's most favourable overall reaction by itself or with the film, whatever its rate, among the calculated solids and this network's gases, by rev-vdW-DF2's free energy at 300 °C.", "Cu(P(CH3)3)Cp": {"reaction": "2 Cu(s) + Cu(P(CH3)3)Cp(g) → Cu3P(s) + 9/2 C(s) + 7/2 CH4(g)", "agreement": "The functionals agree on the sign at 300 °C, where they differ by up to 0.92 eV, or 18% of its mean size."}, "(CH3)3CNH2": {"reaction": "(CH3)3CNH2(g) → 5/4 C(s) + 1/2 N2(g) + 11/4 CH4(g)", "agreement": "The functionals agree on the sign at 300 °C, where they differ by up to 0.44 eV, or 17% of its mean size."}}, "decomposition_in_the_gas": {"method": "Single points in Gaussian bases in our DFT code, on PBE0-D3(BJ) structures, for the single steps that a search with the learned potential OrbMol-v2 found likeliest. Saddles have transition-state theory's rates, and bonds that break without one a ceiling, from rejoining at every collision. The rates are for 10 Pa of the vapour in 100 Pa of N2, and are forward ones alone, so less is lost where the products rejoin. Surfaces, chains and routes of several steps aren't counted, and can be far faster. Against 5 measured rates of silanes' and aluminium alkyls' eliminations at high pressure, the rates were off by a mean factor of 18.1 in ωB97M-V, 19.8 in PBE0-D3(BJ) and 86.0 in r²SCAN-D4. As free-energy barriers, in ωB97M-V, 8 differences between them of over 0.2 eV (0.68 on average) were 29% off, and 100% had the right sign. So ωB97M-V missed our pass mark (tenfold, with differences under 50% off and 85% right in sign). No transition metal's rate was checked, nor the slowing at low pressure. These rates aren't in the simulation.", "Cu(P(CH3)3)Cp": {"fastest_at_400_°C": "Cu(P(CH3)3)Cp → CuCp + P(CH3)3", "doubts": ["Some of these results are doubtful; see the notes after them."], "log10 of a ceiling on the calculated channels' forward rate per second at 200, 300 and 400 °C": {"ωB97M-V": [-5.2, -1.2, 1.6], "PBE0-D3(BJ)": [-7.0, -2.7, 0.3], "r²SCAN-D4": [-10.7, -5.7, -2.3], "ωB97M(2)": [-9.4, -4.7, -1.4], "CCSD(T)": [-8.1, -3.6, -0.4]}, "notes_on_the_results": {"doubts": ["ωB97M-V's energy of Cu(P(CH3)3)Cp → CuCp + P(CH3)3 is 26 kJ/mol below CCSD(T)'s 240 (both electronic), so the main value is unsure."]}}, "(CH3)3CNH2": {"fastest_at_400_°C": "(CH3)3CNH2 → CH3C(CH3)NH2 + CH3", "log10 of a ceiling on the calculated channels' forward rate per second at 200, 300 and 400 °C": {"ωB97M-V": [-17.9, -11.6, -7.0], "PBE0-D3(BJ)": [-16.1, -9.9, -5.6], "r²SCAN-D4": [-13.8, -7.9, -3.9], "ωB97M(2)": [-18.6, -12.3, -7.6], "CCSD(T)": [-18.3, -11.8, -7.1]}}}}, "simulated_growth": {"about": "Simulated every 25 °C. Growth is the metal's atoms a nm² in the last cycle, and counts from 0.15. It's unlimited, as in chemical vapour deposition, if it's over 30 or if a dose of the precursor by itself still deposits over a quarter as much after 200 to 1,900 s of it, on the shared steps, which lack any traps or routes that this cycle's add. That deposit may then still be changing, by tenfold or more. What one reactant deposits otherwise is named at about that share, and etching is a net loss of the metal. Such rates assume an endless supply of gas. Self-limited growth needn't be saturated, since the cycle may clear the residues that stop a reactant by itself. A window is where growth is self-limited, the metal's share of the deposit is within 9 at.% of the film's, the precursor doesn't go on depositing with its residues, and no foreign solid is named. One is named only if it's favoured at the end of every dose (in unlimited growth, of the precursor's), among the elements and the incomplete set of compounds, nearly all binary, that were calculated. The face also has to hold over one atom a nm² of each of its foreign elements, even if only in whole ligands, so a solid may be favoured within a window too. Of several, the one that gains most for each of its atoms is named, though another may be more stable. All four functionals put every checked deposition from a halide, a carbonyl or RuO4 too far uphill, by about half of its enthalpy's mean size, so a lack of growth, or etching, may be false even where they agree.", "doubt": "As the precursor lands, a ligand already lets go of much of its hold on the metal, so its binding includes that, and its first barriers aren't those of the whole molecule. Whether a search finds such a form is partly chance, and can make similar precursors' binding differ by over 2 eV. The precursor's carbon has no sink in the model's main runs, so any that stays shuts the face, and limits the growth by assumption. A lack of deposition by the precursor alone, or a window's upper end, is therefore no sign that it's stable. In the other limit, if its carbon can also become graphite with no barrier, which may be too easy, the precursor alone first goes on depositing at 400 °C in rev-vdW-DF2. Only bare C atoms and chains become graphite, so any other fragments can jam the face, and delay that by over 100 K.", "rev-vdW-DF2": {"outcomes": {"50 to 175 °C": "no growth of Cu", "200 to 650 °C": "no growth of Cu, with solid C favoured"}, "°C": [100, 150, 200, 250, 300, 350, 400], "Cu in a cycle": [0, 0, 0, 0, 0.0071, 0.014, 0.032], "Cu from the precursor alone, with no sink for its carbon": [0, 0, 0, 0, 0.016, 0.029, 0.028], "Cu from the precursor alone, if its residues can form solids, and its carbon graphite, with no barrier": [0, 0, 0, 0, 0.016, 0.028, 0.22], "still_changing_in_the_last_cycle": "350 to 450 °C", "earlier_cycles_that_did_grow_where_the_last_doesn't,_if_ten_or_more": {"400 °C": 15}, "C left in broken ligands by its first dose": [0, 0, 0, 0.043, 0.81, 3.0, 6.0], "at_400_°C_where_the_cycles_give_no_growth": {"left_on_each_nm2": {"C2*": 4.3, "CHCCHCHC*": 0.68, "Cu(cyclo[CCHCHCHCH])*": 0.57, "CH2CC*": 0.21}, "most_limiting_step": "None was confirmed. Making (Cp)* + H* → CpH* ten times faster both ways raises the growth a few cycles later from 0.029 to 0.07, the most of 7 tried that pile up no residue, but that gain fades. Over the last 20 of 200 more cycles the mean growth is 0.006 with that haste, and 0.0087 without. No other step was followed so long."}}, "r²SCAN+rVV10": {"outcomes": {"50 to 175 °C": "no growth of Cu", "200 to 650 °C": "no growth of Cu, with solid C favoured"}, "°C": [100, 150, 200, 250, 300, 350, 400], "Cu in a cycle": [0, 0, 0, 0, 0.009, 0.013, 0.016], "Cu from the precursor alone, with no sink for its carbon": [0, 0, 0, 0, 0.015, 0.024, 0.027], "Cu from the precursor alone, if its residues can form solids, and its carbon graphite, with no barrier": [0, 0, 0, 0, 0.016, 0.02, 0.65], "still_changing_in_the_last_cycle": "325 to 350, 425 to 475 and 525 to 575 °C", "earlier_cycles_that_did_grow_where_the_last_doesn't,_if_ten_or_more": {"350 °C": 10, "375 °C": 12, "400 °C": 11}, "C left in broken ligands by its first dose": [0, 0, 0, 0.035, 0.71, 2.8, 5.6], "at_400_°C_where_the_cycles_give_no_growth": {"left_on_each_nm2": {"C2*": 4.1, "CH2CC*": 1.4, "Cu(cyclo[CCHCHCHCH])*": 0.28, "CHCCHCHC*": 0.23}, "most_limiting_step": "None was confirmed. Making (Cp)* + H* → CpH* ten times faster both ways raises the growth a few cycles later from 0.015 to 0.027, the most of 8 tried that pile up no residue, but that gain fades. Over the last 20 of 200 more cycles the mean growth is 0.0092 with that haste, and 0.0084 without. No other step was followed so long."}}, "optB88-vdW": {"outcomes": {"50 to 200 °C": "no growth of Cu", "225 to 650 °C": "no growth of Cu, with solid C favoured"}, "°C": [100, 150, 200, 250, 300, 350, 400], "Cu in a cycle": [0, 0, 0, 0, 0, 0.012, 0.035], "Cu from the precursor alone, with no sink for its carbon": [0, 0, 0, 0, 0.0084, 0.028, 0.026], "Cu from the precursor alone, if its residues can form solids, and its carbon graphite, with no barrier": [0, 0, 0, 0, 0.0084, 0.024, 0.15], "still_changing_in_the_last_cycle": "375 to 425 °C", "earlier_cycles_that_did_grow_where_the_last_doesn't,_if_ten_or_more": {"375 °C": 10, "400 °C": 19}, "C left in broken ligands by its first dose": [0, 0, 0, 0.014, 0.3, 2.2, 5.8], "at_400_°C_where_the_cycles_give_no_growth": {"left_on_each_nm2": {"C2*": 5.0, "Cu(cyclo[CCHCHCHCH])*": 0.61, "CHCCHCHC*": 0.29, "CH2CC*": 0.27}, "most_limiting_step": "None was confirmed. Making (Cp)* + H* → CpH* ten times faster both ways raises the growth a few cycles later from 0.032 to 0.079, the most of 8 tried that pile up no residue, but that gain fades. Over the last 20 of 200 more cycles the mean growth is 0.0029 with that haste, and 0.0076 without. No other step was followed so long."}}, "RPBE": {"outcomes": {"50 to 450 °C": "no growth of Cu", "475 to 650 °C": "no growth of Cu, with solid C favoured"}, "°C": [100, 150, 200, 250, 300, 350, 400], "Cu in a cycle": [0, 0, 0, 0, 0, 0, 0], "Cu from the precursor alone, with no sink for its carbon": [0, 0, 0, 0, 0, 0, 0], "Cu from the precursor alone, if its residues can form solids, and its carbon graphite, with no barrier": [0, 0, 0, 0, 0, 0, 0], "still_changing_in_the_last_cycle": "575 to 600 °C", "C left in broken ligands by its first dose": [0, 0, 0, 0, 0, 0, 0], "at_400_°C_where_the_cycles_give_no_growth": {"left_on_each_nm2": {"C2*": 0.063}, "most_limiting_step": "(Cp)* + H* → CpH*, in the dose and purge of (CH3)3CNH2. Its barrier on the bare face is 1.02 eV. Made ten times faster both ways, it raises the growth a few cycles later from 0.0016 to 0.0039, the most of 7 tried that pile up no residue. Over the last 20 of 200 more cycles the mean growth is 0.0028 with that haste, and 0.0013 without."}}, "rev-vdW-DF2, if every adsorbate crowds every other": {"50 to 200 °C": "no growth of Cu", "225 to 650 °C": "no growth of Cu, with solid C favoured"}}, "one_simulated_cycle": {"about": "Cycle 100 of rev-vdW-DF2's simulation at 400 °C, on each nm². Only the largest amounts are given.", "doses": [{"dose": "Cu(P(CH3)3)Cp", "gases_given_off_less_taken_up": {"Cu(P(CH3)3)Cp(g)": -0.029, "P(CH3)3(g)": 0.029, "CpH(g)": 0.0097}, "left_after_its_purge": {"C2*": 4.3, "CHCCHCHC*": 0.66, "Cu(cyclo[CCHCHCHCH])*": 0.62, "CH2CC*": 0.21, "cyclo[CCHCHCHCH]*": 0.14}}, {"dose": "(CH3)3CNH2", "gases_given_off_less_taken_up": {"CpH(g)": 0.018}, "left_after_its_purge": {"C2*": 4.3, "CHCCHCHC*": 0.68, "Cu(cyclo[CCHCHCHCH])*": 0.57, "CH2CC*": 0.21, "cyclo[CCHCHCHCH]*": 0.15}}]}, "simulated_window_up_to_400_°C": {"rev-vdW-DF2": "none", "r²SCAN+rVV10": "none", "optB88-vdW": "none", "RPBE": "none", "agreement": "No functional has one.", "rev-vdW-DF2, if every adsorbate crowds every other": "none"}}